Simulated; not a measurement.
{"formula": "CaMg2Bi2", "space_group": "P-3m1", "property": "point defect", "of": {"defect": "interstitial H"}, "method": {"name": "r²SCAN+rVV10 supercell at one k-point, searched from several starting structures in PBEsol, corrected for its size, and set against HSE06's band edges", "program": "VASP 6.6.1, with our DFT code for the band edges and the permittivity, and pydefect 0.10.1 for the correction", "known_error": "Hydrogen's levels were 0.07 eV from measured ones on average in eight semiconductors; formation energies were 0.5 eV off for Schottky and Frenkel pairs, nearly all in halides, and a like calculation of neutral oxygen vacancies was 0.8 eV off."}, "notes": ["Charges from +1 to −1 were calculated, in a supercell of 50 atoms whose images lie 11.2 Å apart. There, at one mean-value k-point, away from Γ, VASP relaxed ten defect structures with PBEsol, and then, with r²SCAN+rVV10, the best at each charge that the defect held. A relaxation stops, often at its first step in the second functional, once it is predicted to gain under 4 meV more in the first or 8 meV in the second, and that gain is counted. One that runs out of steps may have up to 50 meV left. The size correction (after Kumagai and Oba) uses a static permittivity of 16.1 to 18.0 by axis.", "H₂ is taken as no richer than at 1000 K and 1 bar, and all else is at 0 K.", "The remaining notes are on the crystal's structure and ground state.", "The ground state's two gaps alone don't show whether spin–orbit coupling has inverted the bands.", "Without spin–orbit coupling, the gap in r²SCAN+rVV10 of a compound of Pb, Bi or Po can be far wider than the real one, as it is in PbTe and Bi₂Te₃.", "With spin–orbit coupling a gap in r²SCAN+rVV10 is usually too narrow, unless the bands are inverted, so it needn't be nearer the real one than the gap without."], "caution": "Some of these results are doubtful; see the notes after them.", "values": {"host_band_gap_eV": 1.12, "stable_charges": [1, -1], "further_charges_may_be_stable": true, "transition_levels": [{"charges": "+1/-1", "above_valence_band_eV": 0.1, "below_conduction_band_eV": 1.02}], "formation_energy_with_fermi_level_at_valence_band_top_eV": {"+1": 1.76, "-1": 1.95}, "formation_energy_with_fermi_level_in_mid_gap_eV": 1.39, "growth_for_these_energies": {"favours_the_defect": "most", "chemical_potentials_from_elements_at_0_K_eV": {"H": -0.71}, "in_equilibrium_with": ["H₂ gas at 1000 K and 1 bar"]}}, "structure": {"cell": {"a": 4.735, "c": 7.652}, "sites": [["Ca", "1a", 0, 0, 0], ["Mg", "2d", "1/3", "2/3", 0.3715], ["Bi", "2d", "1/3", "2/3", 0.7591]], "relaxed_in": "r²SCAN+rVV10", "starting_structure": "a measured one from the Crystallography Open Database"}, "ground_state": {"method": "r²SCAN+rVV10", "program": "our DFT code", "energy_above_hull_meV_per_atom": 0, "magnetic_order": "none"}, "notes_on_the_results": {"notes": ["Aligned by the mean electrostatic potential, HSE06's valence-band top lies 0.13 eV below r²SCAN+rVV10's, and its conduction-band bottom 0.01 eV below r²SCAN+rVV10's, whose gap is 1.00 eV with the supercell's settings. These values leave out spin–orbit coupling, which narrows the ground state's gap by 0.58 eV. Unless it is said below, a deep level stays put while those edges move, so its depth changes by that edge's shift.", "The level (+1/−1) takes more than one electron at once, but there the charge 0 lies 0.08 eV higher by a hydrogen-like estimate, so near that a negative U isn't shown.", "At a charge of +1, it has 1 Bi at 1.94 Å and 1 Mg at 1.96 Å. At a charge of −1, it has 1 Mg at 1.91 Å and 3 Ca at 2.46 Å.", "The level (+1/−1) lies so near the valence-band top that the charge +1 may not be stable. Only its likeliest places were calculated, so a lower one may have been missed. Only the nearest neighbours are listed, so longer bonds may be left out."]}, "run_times": {"this_property": ["Our DFT code, r²SCAN single point, 2 runs (5 atoms): 6 s (75 k-points) and 9 s (288 k-points) on 4 vCPUs (Intel Xeon).", "Our DFT code, r²SCAN single point with band energies, 3 runs (5 atoms): from 6 s (75 k-points, bands at 25 k-points) to 10 s (75 k-points, bands at 68 k-points) on 4 vCPUs, summing to 22 s.", "Our DFT code, HSE06 single point (5 atoms, 144 k-points): 21 s on 16 vCPUs (AMD EPYC).", "Our DFT code, r²SCAN DFPT Γ-point phonons, permittivity and Born charges with their ground state (5 atoms, 196 k-points, further k-points of its own for the field's response): 39 s on 16 vCPUs (AMD EPYC).", "pydefect, finite-size charge corrections, 10 runs: 2 to 3 s each on 4 vCPUs, summing to 27 s.", "Its runs, timed or not, include those on the perfect crystal, and any on an element, but not those behind its hull of competing phases."]}}